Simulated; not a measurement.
{"formula": "CdBeS2", "space_group": "I-42d", "property": "point defect", "of": {"defect": "Li on Cd's site"}, "method": {"name": "r²SCAN supercell at one k-point, searched from several starting structures in PBEsol, corrected for its size, and set against HSE06's band edges", "program": "VASP 6.6.1, with our DFT code for the band edges and the permittivity, and pydefect 0.10.1 for the correction", "known_error": "Twenty-four acceptors' levels were 0.26 eV from measured ones on average, and mostly too deep, and localised holes were up to 0.8 eV too deep; formation energies were 0.5 eV off for Schottky and Frenkel pairs, nearly all in halides, and a like calculation of neutral oxygen vacancies was 0.8 eV off."}, "notes": ["Charges from +3 to −1 were calculated, in a supercell of 48 atoms whose images lie 10.0 Å apart. There, at one mean-value k-point, away from Γ, VASP relaxed 15 defect structures with PBEsol, and then, with r²SCAN, the best at each charge that the defect held. A relaxation stops, often at its first step in the second functional, once it is predicted to gain under 4 meV more in the first or 8 meV in the second, and that gain is counted. One that runs out of steps may have up to 50 meV left. The size correction (after Kumagai and Oba) uses a static permittivity of 8.9 to 9.0 by axis.", "The remaining notes are on the crystal's structure and ground state.", "The gap in r²SCAN is typically 20 to 30% too narrow, by our tests."], "caution": "Some of these results are doubtful; see the notes after them.", "values": {"host_band_gap_eV": 3.52, "stable_charges": [1, 0, -1], "transition_levels": [{"charges": "+1/0", "above_valence_band_eV": 0.32, "below_conduction_band_eV": 3.2}, {"charges": "0/-1", "above_valence_band_eV": 0.48, "below_conduction_band_eV": 3.05, "kind": "hole localised at the defect"}], "formation_energy_with_fermi_level_at_valence_band_top_eV": {"+1": 0.75, "0": 1.07, "-1": 1.55}, "formation_energy_with_fermi_level_in_mid_gap_eV": -0.22, "growth_for_these_energies": {"favours_the_defect": "most", "chemical_potentials_from_elements_at_0_K_eV": {"Li": -2.27, "Cd": -1.62}, "in_equilibrium_with": ["the phases into which the crystal would decompose, in its place", "elemental S", "solid CdS from the Materials Project", "solid Li₂S from the Materials Project"]}, "unpaired_electrons": {"+1": 0, "0": 1, "-1": 0}, "capture_of_a_carrier": {"charge_before": 0, "captures": "electron", "zero_phonon_line_eV": 3.05, "relaxation_energy_eV": 0.62, "mean_phonon_energy_meV": 40, "huang_rhys_factor": 15.4, "classical_barrier_to_nonradiative_capture_eV": 2.37, "emission_peak_if_radiative_eV": 2.43, "emission_width_at_300_K_eV": 0.46}}, "structure": {"cell": {"a": 5.47, "c": 10.183}, "sites": [["Cd", "4a", 0, 0, 0], ["Be", "4b", 0, 0, 0.5], ["S", "8d", 0.3137, 0.25, 0.125]], "relaxed_in": "r²SCAN", "starting_structure": "a calculated one from the Alexandria database"}, "ground_state": {"method": "r²SCAN", "program": "our DFT code", "energy_above_hull_meV_per_atom": 36, "magnetic_order": "none"}, "notes_on_the_results": {"notes": ["Aligned by the mean electrostatic potential, HSE06's valence-band top lies 0.42 eV below r²SCAN's, and its conduction-band bottom 0.13 eV above r²SCAN's, whose gap is 2.98 eV with the supercell's settings. Unless it is said below, a deep level stays put while those edges move, so its depth changes by that edge's shift.", "At the level (0/−1) the hole is localised on a single S (one with 2 Be, 1 Cd and 1 Li neighbours). Its energy is taken from the orbital that it empties, in the distorted cell with that orbital filled, since r²SCAN would spread it out, and moves with the valence-band top from r²SCAN to HSE06.", "At a charge of −1, it has 4 S at 2.46 Å, where Cd had 4 S at 2.54 Å. At a charge of +1, it has 4 S at 2.38 to 2.53 Å, where Cd had 4 S at 2.54 Å, and one S atom has moved 1.1 Å off its site, and two S have formed a bond of 2.11 Å. At a charge of 0 the defect has the localised hole. 60% of its orbital is on one S, with 12% on another S nearby. The first S's 2 bonds to Be, of 2.10 Å, lengthen by between 0.05 and 0.08 Å, its bond to Li, of 2.45 Å, lengthens by 0.50 Å, and its bond to Cd, of 2.50 Å, lengthens by 0.08 Å. The S moves 0.31 Å relative to those neighbours.", "These energies put the crystal 36 meV per atom above its competing phases of other formulas, so it is taken as level with them, which narrows the chemical potentials' range or fixes them.", "At a charge of 0 the defect can capture an electron from the conduction-band bottom, which frees 3.05 eV. The atoms then move, by 2.8 amu^½ Å in mass-weighted distance, and give 0.62 eV to phonons, so the emission peaks at 2.43 eV. Of that relaxation, 0.13 eV is the correction for the cell's size, mostly for the ions' polarisation beyond it. The motion and its forces are only those within the cell. By the forces that set off that motion, the phonons' mean energy is 40 meV, and so the Huang–Rhys factor is 15. That makes the band 0.37 eV wide at half its height in the cold, and 0.46 eV at 300 K. The two states' parabolas cross 2.4 eV up, which is the classical barrier to capture without light. Any error in HSE06's gap passes into these energies. Stiff modes rule the phonons' mean energy, so the Huang–Rhys factor is a lower bound. In our tests in GaN, this method's emission peaks were 0.15 to 0.9 eV too low.", "With the Fermi level less than 1.98 eV below the conduction-band bottom its energy is below zero, so it would form until it had pushed the Fermi level back.", "The charge 0 is stable by only 0.08 eV, which is within this method's error, so it may not be stable at all. This Li has no valence electron left to give once the defect's charge is −1, so at +1 the further holes are on the host's atoms. Only the nearest neighbours are listed, so longer bonds may be left out. HSE06 often makes so wide a gap too narrow, by a few tenths of an eV or, in the widest, by over 2 eV, so levels may lie further from one edge or both than is given, and one just inside the true gap may be missed. The edges' error also passes into the formation energies of charged states, and of those with a shallow or localised carrier."]}, "run_times": {"this_property": ["Our DFT code, r²SCAN single point (8 atoms, 75 k-points): 7 s on 4 vCPUs (Intel Xeon).", "Our DFT code, HSE06 single point (8 atoms, 75 k-points): 28 s on 16 vCPUs (Intel Xeon).", "Our DFT code, r²SCAN single point with band energies (8 atoms, 147 k-points, bands at 4 k-points): 8 s on 4 vCPUs (Intel Xeon).", "Our DFT code, r²SCAN DFPT Γ-point phonons, permittivity and Born charges with their ground state (8 atoms, 5×5×5 k-mesh, further k-points of its own for the field's response): 19 s on 16 vCPUs (AMD EPYC).", "pydefect, finite-size charge corrections, 18 runs: 2 to 4 s each on 4 vCPUs (Intel Xeon), summing to 45 s.", "Its runs, timed or not, include those on the perfect crystal, and any on an element, but not those behind its hull of competing phases."]}}